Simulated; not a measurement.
{"formula": "Zr3InN", "space_group": "P-1", "property": "relaxed structure and formation energy", "method": {"name": "r²SCAN", "program": "dft", "known_error": "On compounds other than oxides and halides in our tests, it missed measured formation enthalpies by 0.06 eV per atom and volumes by 1.6% on average. Its competing phases and elements may have used any of our builds. Put on one zero, their energies agreed within 0.13 meV per atom in nine of ten, but about one magnetic run in fifty ended in another state."}, "notes": ["A learned potential took the relaxation's first steps, and DFT finished it. No distortion of lower symmetry was looked for, except any that an order of spins or orbitals brings, so the crystal may be unstable against one.", "The hull is built from a list of measured and predicted phases of these elements, in the same method. Most of those were relaxed by a learned potential and then loosely by DFT, which in a few left the potential's cell as it was.", "In our tests the cohesive energies of 22 transition metals missed by 0.4 eV per atom on average, and a compound carries its elements' errors in proportion.", "The states at the Fermi level are averaged over about 0.1 eV.", "A label such as Zr1 counts that element's sites, in the structure's order.", "The formation energy is relative to ω-Zr (lower in r²SCAN than its usual form), tetragonal In and N₂ molecules.", "r²SCAN can give a metal moments that are too large, or that the real one lacks, and can choose the wrong order."], "caution": "Some of these results are doubtful; see the notes after them.", "values": {"formation_energy_eV_per_atom": -0.957, "energy_above_hull_meV_per_atom": 103, "cohesive_energy_eV_per_atom": 5.81, "band_gap_eV": 0.0, "states_at_fermi_level_per_eV_per_atom": 0.47, "unenhanced_sommerfeld_coefficient_mJ_per_K2_per_mol_of_atoms": 1.1, "density_g_per_cm3": 7.17, "volume_Å3_per_atom": 18.63, "magnetic_order": "ferromagnetic", "kind_of_order_is_decided_in_this_method": false, "net_moment_μB_per_formula_unit": 0.5, "dimensions_of_bonding": 3, "is_polar": false, "nearest_neighbours_Å": {"Zr–N": 2.24, "Zr–In": 2.92}, "neighbours": {"Zr1": "4 In (2 at 2.92 and 2 at 3.39 Å) and 6 Zr (2 at 3.05, 2 at 3.13 and 2 at 3.25 Å)", "Zr2": "2 N at 2.36 Å (180° apart), 10 Zr at 3.07 to 3.37 Å and 2 In at 3.11 Å", "Zr3": "2 N at 2.25 and 2.26 Å (92° apart), 8 Zr at 3.05 to 3.33 Å and 4 In at 3.12 to 3.55 Å", "Zr4": "3 N (1 at 2.24, 1 at 2.25 and 1 at 2.27 Å), 2 In at 3.07 and 3.43 Å and 10 Zr at 3.12 to 3.37 Å", "In": "9 Zr at 2.92 to 3.55 Å and 3 In (1 at 2.99 and 2 at 3.25 Å)", "N": "6 Zr at 2.24 to 2.36 Å [NZr₆ octahedron, angles 83 to 95°]"}, "lowest_mixture_of_other_formulas": [{"formula": "Zr2N", "space_group": "P4_2/mnm", "share_of_atoms": 0.36, "formation_energy_eV_per_atom": -1.38, "structure_is_from": "the Materials Project"}, {"formula": "Zr5In3", "space_group": "I4/mcm", "share_of_atoms": 0.32, "formation_energy_eV_per_atom": -0.375, "structure_is_by_analogy": true}, {"formula": "Zr2InN", "space_group": "P6_3/mmc", "share_of_atoms": 0.32, "formation_energy_eV_per_atom": -1.223, "structure_is_from": "the Materials Project"}], "energy_above_that_mixture_meV_per_atom": 52}, "structure": {"cell": {"a": 3.246, "b": 7.362, "c": 7.973, "alpha": 84.99, "beta": 90.31, "gamma": 79.09}, "sites": [["Zr", "1a", 0, 0, 0], ["Zr", "1h", 0.5, 0.5, 0.5], ["Zr", "2i", 0.1259, 0.2765, 0.2508], ["Zr", "2i", 0.201, 0.113, 0.6259], ["In", "2i", 0.4865, 0.3574, 0.8789], ["N", "2i", 0.3317, 0.813, 0.5626]], "relaxed_in": "r²SCAN", "before_relaxation": {"source": "a calculated one from the Alexandria database", "space_group": "P-1", "cell": {"a": 3.257, "b": 7.382, "c": 8.013, "alpha": 85.48, "beta": 89.63, "gamma": 78.81}, "sites": [["Zr", "1a", 0, 0, 0], ["Zr", "1h", 0.5, 0.5, 0.5], ["Zr", "2i", 0.1308, 0.2757, 0.2495], ["Zr", "2i", 0.1939, 0.1143, 0.6257], ["In", "2i", 0.4869, 0.3569, 0.8777], ["N", "2i", 0.3318, 0.8129, 0.5634]]}}, "notes_on_the_results": {"notes": ["Through its 2 N, Zr2 shares corners with 10 Zr (Zr–N–Zr 83 to 177°). Through its 2 N, Zr3 shares an edge with 1 Zr, and corners with 8 Zr (Zr–N–Zr 83 to 177°). Through its 3 N, Zr4 shares edges with 3 Zr, and corners with 9 Zr (Zr–N–Zr 90 to 177°). That count leaves out In.", "The crystal lies 103 meV per atom above another structure of this formula, one built by analogy with a form of Zr₃AlN, in space group Cmcm. That structure has a formation energy of −1.060 eV per atom and 18.5 Å³ per atom, and is listed with 10 atoms in its primitive cell. On its own mesh of k-points, that structure's gap is zero in r²SCAN.", "The magnetic order is undecided, since the lowest states are too close to rank with confidence."]}, "run_times": {"relaxation_and_ground_state": ["The learned potential PET-MAD, first guess at the structure, which DFT may not use (10 atoms): 11 s on 4 vCPUs (AMD EPYC).", "r²SCAN single point (10 atoms, 56 k-points, spin-polarised): 36 s on 4 vCPUs (Intel Xeon).", "r²SCAN single point, 19 runs: from 5 s (10 atoms, 176 k-points, light settings) to 2.5 min (20 atoms, 270 k-points, spin-polarised) on 16 vCPUs, summing to 17 min.", "r²SCAN relaxation (10 atoms, 216 k-points, spin-polarised, 5 steps): 45 s on 16 vCPUs (Intel Xeon).", "r²SCAN single point with band energies (10 atoms, 540 k-points, bands at 594 k-points, spin-polarised): 2.0 min on 16 vCPUs (Intel Xeon).", "Together these used 5.2 vCPU-hours."]}}